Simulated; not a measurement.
{"formula": "ScGeSe3", "space_group": "Cmc2_1", "property": "relaxed structure and formation energy", "method": {"name": "r²SCAN+rVV10", "program": "dft", "known_error": "On layered crystals in our tests, it missed measured formation enthalpies by 0.08 eV per atom and volumes by 1.9% on average. Its competing phases and elements may have used one too. Put on one zero, their energies agreed within 0.13 meV per atom in nine of ten, but about one magnetic run in fifty ended in another state."}, "notes": ["A learned potential took the relaxation's first steps, and DFT finished it. No distortion of lower symmetry was looked for, except any that an order of spins or orbitals brings, so the crystal may be unstable against one.", "The hull is built from a list of measured and predicted phases of these elements, in the same method. Most of those were relaxed by a learned potential and then loosely by DFT, which in a few left the potential's cell as it was.", "In our tests the cohesive energies of 22 transition metals missed by 0.4 eV per atom on average, and a compound carries its elements' errors in proportion.", "The states at the Fermi level are averaged over about 0.1 eV.", "A label such as Se1 counts that element's sites, in the structure's order.", "Our list of phases has no other structure of this formula, so none was compared."], "caution": "Some of these results are doubtful; see the notes after them.", "values": {"formation_energy_eV_per_atom": -1.028, "energy_above_hull_meV_per_atom": 99, "cohesive_energy_eV_per_atom": 4.3, "band_gap_eV": 0.0, "states_at_fermi_level_per_eV_per_atom": 0.22, "unenhanced_sommerfeld_coefficient_mJ_per_K2_per_mol_of_atoms": 0.53, "density_g_per_cm3": 4.92, "volume_Å3_per_atom": 23.94, "magnetic_order": "none", "dimensions_of_bonding": 2, "is_polar": true, "nearest_neighbours_Å": {"Ge–Se": 2.47, "Sc–Se": 2.66}, "neighbours": {"Sc": "6 Se at 2.66 to 2.74 Å [ScSe₆ octahedron]", "Ge": "6 Se (3 at 2.47 to 2.51 and 3 at 2.90 to 3.03 Å)", "Se1": "2 Ge at 2.51 Å and 1 Sc at 2.74 Å", "Se2": "3 Sc (1 at 2.69 and 2 at 2.70 Å) and 3 Ge (1 at 2.90 and 2 at 3.03 Å)", "Se3": "1 Ge at 2.47 Å and 2 Sc at 2.66 Å"}, "shortest_distances_of_other_pairs_Å": {"Sc–Ge": 3.55, "Sc–Sc": 3.77, "Ge–Ge": 3.77}, "lowest_mixture_of_other_formulas": [{"formula": "Sc2Se3", "space_group": "Fddd", "share_of_atoms": 0.5, "formation_energy_eV_per_atom": -1.976, "structure_is_from": "the Materials Project"}, {"formula": "GeSe2", "space_group": "I-42d", "share_of_atoms": 0.3, "formation_energy_eV_per_atom": -0.301, "structure_is_from": "the Materials Project"}, {"formula": "GeSe", "space_group": "R-3m", "share_of_atoms": 0.2, "formation_energy_eV_per_atom": -0.242, "structure_is_from": "Alexandria"}], "energy_above_that_mixture_meV_per_atom": 99}, "structure": {"cell": {"a": 3.769, "b": 18.929, "c": 6.71}, "sites": [["Sc", "4a", 0, 0.1675, 0], ["Ge", "4a", 0, 0.3552, -0.0037], ["Se", "4a", 0, 0.0808, 0.328], ["Se", "4a", 0, 0.252, 0.6777], ["Se", "4a", 0, 0.4113, 0.3296]], "relaxed_in": "r²SCAN+rVV10", "before_relaxation": {"source": "a calculated one from the Alexandria database", "space_group": "Cmc2_1", "cell": {"a": 3.79, "b": 20.067, "c": 6.811}, "sites": [["Sc", "4a", 0, 0.1721, 0], ["Ge", "4a", 0, 0.3503, 0.0039], ["Se", "4a", 0, 0.0903, 0.3265], ["Se", "4a", 0, 0.2505, 0.6759], ["Se", "4a", 0, 0.404, 0.3363]]}}, "notes_on_the_results": {"notes": ["In a separate calculation of its elastic constants at 0 K, a strain lowered the structure's energy, so it came out mechanically unstable. These values are for it undistorted.", "The strongest bonds, judged by their lengths, form layers, and the shortest contact between those is Se–Se at 3.72 Å.", "The formation energy is relative to hcp Sc (ferromagnetic in r²SCAN+rVV10, unlike the real metal; the moments lower it by about 40 meV per atom), diamond Ge and trigonal Se.", "The GeSe in the mixture lies 29 meV per atom below a measured form, which is in space group Pnma (COD 1528768).", "No lower state came from starting with parallel or opposed spins.", "Its electrons could fill whole bands, but these overlap the next by at least 1.52 eV."]}, "run_times": {"relaxation_and_ground_state": ["The learned potential PET-MAD, first guess at the structure, which DFT may not use (10 atoms): 14 s on 4 vCPUs (AMD EPYC).", "r²SCAN+rVV10 single point, 7 runs: from 11 s (10 atoms, 36 k-points, spin-polarised) to 3.0 min (20 atoms, 72 k-points, spin-polarised, light settings) on 4 vCPUs, summing to 8.5 min.", "r²SCAN+rVV10 single point, 3 runs (spin-polarised, light settings): from 9 s (10 atoms, 144 k-points) to 26 s (20 atoms, 80 k-points) on 16 vCPUs, summing to 51 s.", "r²SCAN+rVV10 single point (20 atoms, 80 k-points, spin-polarised, light settings): 4 s on one H100 GPU.", "r²SCAN+rVV10 relaxation (10 atoms, 144 k-points, 10 steps): 1.9 min on 4 vCPUs (Intel Xeon Platinum 8488C).", "r²SCAN+rVV10 relaxation (10 atoms, 360 k-points, 3 steps): 19 s on 16 vCPUs (AMD EPYC).", "r²SCAN+rVV10 single point with band energies (10 atoms, 240 k-points, bands at 182 k-points): 26 s on 16 vCPUs (Intel Xeon).", "Together these used 68 vCPU-minutes and 4 s of an H100."]}}